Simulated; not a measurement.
{"formula": "Ni2IrInB", "space_group": "P4/mmm", "property": "electric field gradients and quadrupole couplings", "method": {"name": "r²SCAN", "program": "our DFT code", "known_error": "These runs use our DFT code's usual PAW data, as the ground state did."}, "notes": ["The gradients are for atoms at rest. Vzz is the tensor's principal value of largest size. A coupling is the size of eQVzz/h, for the isotope's tabulated quadrupole moment Q (Stone, IAEA, INDC(NDS)-0833, 2021).", "Spin–orbit coupling is left out, which can move the gradients at and beside Ir and In. In our tests it moved some heavy elements' by next to nothing, and Bi's in Bi₂Se₃ by over half.", "The gradients are those of the magnetic state, whose order, uneven filling of the orbitals or slight distortion can give a site a gradient or an asymmetry that the structure's symmetry forbids. Where it makes a site's atoms differ, the largest is given. An NQR line leaves out the hyperfine field of that order, which would split it."], "caution": "Some of these results are doubtful; see the notes after them.", "structure": {"cell": {"a": 3.95, "c": 4.05}, "sites": [["Ni", "2e", 0, 0.5, 0.5], ["Ir", "1a", 0, 0, 0], ["In", "1c", 0.5, 0.5, 0], ["B", "1b", 0, 0, 0.5]], "relaxed_in": "r²SCAN", "starting_structure": "a calculated one from the Alexandria database"}, "values": {"sites": {"Ni": {"Vzz_1e21_V_per_m2": -2.6, "asymmetry": 0.34, "isotope": "61Ni", "quadrupole_coupling_size_MHz": 10.2, "highest_NQR_line_MHz": 5.19}, "Ir": {"Vzz_1e21_V_per_m2": -23.7, "asymmetry": 0.0, "Vzz_axis": "along c (towards a neighbouring B)", "isotope": "191Ir", "quadrupole_coupling_size_MHz": 468, "highest_NQR_line_MHz": 234}, "In": {"Vzz_1e21_V_per_m2": 8.58, "asymmetry": 0.0, "isotope": "115In", "quadrupole_coupling_size_MHz": 160, "highest_NQR_line_MHz": 26.7}, "B": {"Vzz_1e21_V_per_m2": -0.57, "asymmetry": 0.0, "isotope": "11B", "quadrupole_coupling_size_MHz": 0.557, "highest_NQR_line_MHz": 0.279}}}, "ground_state": {"method": "r²SCAN", "program": "our DFT code", "energy_above_hull_meV_per_atom": 64, "magnetic_order": "antiferromagnetic", "kind_of_order_is_decided_in_this_method": false}, "notes_on_the_results": {"notes": ["By Löwdin's projections in our DFT code, Ir's d orbitals hold 8.04 electrons, and dxy + dx²−y² − (dxz + dyz)/2 − dz² is +0.42, with z along the axis of Vzz. These counts move charge from anions to cations, so they compare only between sites with like neighbours, and to about 0.03 electron. A positive imbalance makes Vzz more positive, but uneven p orbitals, which aren't counted, often outweigh it.", "The gradient at Ir is less sure than the known error says.", "The gradient at Ni is less sure than the known error says. In our repeats of gradients over 0.3 × 10²¹ V/m² that passed our other checks, our DFT code's and VASP's sizes differed by over a quarter at 17 of 48 sites of Ni, against 4% of the sites of most other elements.", "At Ni, In and B, a coarser mesh of k-points may change the gradient by up to a quarter, or by 0.04 × 10²¹ V/m² where it is small.", "The remaining notes are on the crystal's structure and ground state.", "The magnetic order is undecided, since the lowest states are too close to rank with confidence. Only some starts reach its moments, and DFT often gives such a metal moments that the real one lacks, so this one's may not be real."]}, "run_times": {"this_property": ["Our DFT code, r²SCAN single point with electric field gradients (5 atoms, 6,300 k-points, spin-polarised): 6.9 min on 4 vCPUs (Intel Xeon).", "Our DFT code, r²SCAN single point with electric field gradients on a coarser k-mesh as a check (5 atoms, 2,816 k-points, spin-polarised): 86 s on 4 vCPUs (Intel Xeon).", "Our DFT code, r²SCAN single point (5 atoms, 1,296 k-points, spin-polarised): 71 s on 4 vCPUs (AMD EPYC).", "Together these used 38 vCPU-minutes."]}}